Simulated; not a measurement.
{"formula": "ScRu2Sn2", "space_group": "Pmmn", "property": "electric field gradients and quadrupole couplings", "method": {"name": "r²SCAN", "program": "dft", "known_error": "In our tests on 74 crystals, 83 quadrupole couplings of various elements lay typically 10% from the measured ones, and within 25% four times in five, though small ones can be far off."}, "notes": ["The gradients are for atoms at rest. Vzz is the tensor's principal value of largest size. A coupling is the size of eQVzz/h, for the isotope's tabulated quadrupole moment Q (Stone, IAEA, INDC(NDS)-0833, 2021). A site's number counts its element's sites in the structure's order.", "Spin–orbit coupling is left out, which can move the gradients at and beside Sn. In our tests it moved some heavy elements' by next to nothing, and Bi's in Bi₂Se₃ by over half."], "values": {"sites": {"Sc": {"Vzz_1e21_V_per_m2": 2.38, "asymmetry": 0.4, "Vzz_axis": "along a", "isotope": "45Sc", "quadrupole_coupling_size_MHz": 12.7, "highest_NQR_line_MHz": 2.67}, "Ru1": {"Vzz_1e21_V_per_m2": -3.64, "asymmetry": 0.3, "isotope": "101Ru", "quadrupole_coupling_size_MHz": 40.5, "highest_NQR_line_MHz": 11.9}, "Ru2": {"Vzz_1e21_V_per_m2": -1.13, "asymmetry": 0.02, "isotope": "101Ru", "quadrupole_coupling_size_MHz": 12.6, "highest_NQR_line_MHz": 3.78}, "Sn1": {"Vzz_1e21_V_per_m2": 5.36, "asymmetry": 0.64}, "Sn2": {"Vzz_1e21_V_per_m2": -8.06, "asymmetry": 0.47}}}, "structure": {"origin_choice": 2, "cell": {"a": 4.41, "b": 4.503, "c": 9.633}, "sites": [["Sc", "2a", 0.25, 0.25, 0.1709], ["Ru", "2b", 0.25, 0.75, 0.0031], ["Ru", "2b", 0.25, 0.75, 0.3409], ["Sn", "2a", 0.25, 0.25, 0.4973], ["Sn", "2a", 0.25, 0.25, 0.8363]], "relaxed_in": "r²SCAN", "starting_structure": "a calculated one from the Alexandria database"}, "ground_state": {"method": "r²SCAN", "program": "dft", "energy_above_hull_meV_per_atom": 90, "magnetic_order": "none"}, "notes_on_the_results": {"notes": ["At Ru1, Ru2, Sn1 and Sn2, a coarser mesh of k-points may change the gradient by up to a quarter, or by 0.04 × 10²¹ V/m² where it is small."]}, "run_times": {"this_property": ["r²SCAN single point with electric field gradients, 2 runs (10 atoms): 15 s (990 k-points) and 22 s (2,028 k-points) on 16 vCPUs (AMD EPYC)."]}}